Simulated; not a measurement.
{"formula": "AgCd2AlO4", "space_group": "I-42m", "property": "refractive index and optical absorption", "method": {"name": "r²SCAN by independent particles, moved to HSE06's gap, without excitons, local fields, phonons or spin–orbit coupling", "program": "dft", "known_error": "In our tests on 54 crystals with direct gaps over 1.2 eV, it missed the refractive index measured below the gap by 3% on average, while Abbe numbers were about a quarter too high, and absorption near the edge was often only half the measured."}, "notes": ["The onsets share the error of HSE06's gap. In our tests on 80 compounds of Cu or Ag, HSE06 missed the measured gap by 0.35 eV on average, and was usually too narrow.", "The remaining notes are on the crystal's structure and ground state.", "r²SCAN puts Cu's and Ag's filled d levels too high, so such a compound's gap is typically 0.8 to 1.5 eV too narrow, and can close."], "caution": "Some of these results are doubtful; see the notes after them.", "values": {"refractive_index_at_long_wavelengths": 2.01, "electronic_permittivity": 4.05, "refractive_index_at_589_nm": 2.18, "refractive_index_at_589_nm_by_polarisation": {"across c": 2.24, "along c": 2.05}, "birefringence_at_long_wavelengths": 0.018, "birefringence_at_589_nm": 0.191, "abbe_number": null, "onset_of_direct_absorption_at_1_per_μm_eV": 1.81, "onset_above_band_gap_eV": 0.45, "onset_of_direct_absorption_at_10_per_μm_eV": 3.33, "direct_absorption_at_589_nm_per_μm": 3.0, "efficiency_of_an_ideal_solar_cell_0.5_μm_thick_by_direct_absorption_percent": 18.2}, "structure": {"cell": {"a": 5.115, "c": 8.757}, "sites": [["Ag", "2a", 0, 0, 0], ["Cd", "4d", 0, 0.5, 0.25], ["Al", "2b", 0, 0, 0.5], ["O", "8i", 0.2011, 0.2011, 0.3854]], "relaxed_in": "r²SCAN", "starting_structure": "a calculated one from the Alexandria database"}, "ground_state": {"method": "r²SCAN", "program": "dft", "energy_above_hull_meV_per_atom": 93, "magnetic_order": "none"}, "notes_on_the_results": {"notes": ["Every transition is moved up by 1.12 eV, which makes the least direct gap 1.78 eV, as in HSE06. The band gap in HSE06 is 1.36 eV, and without phonons nothing is absorbed between the two.", "The transition across r²SCAN's least direct gap, at Γ, is weak: its Kane energy 2|p|²/m is 0.53 eV, as a mean over polarisations (0.00 across c and 1.6 along c). The first transition at that point whose mean Kane energy is 1 eV or more lies 0.45 eV higher.", "Some polarisation reaches 1 per μm at 1.78 eV, and at 1.99 eV all of them do, a spread of 0.21 eV. By axis, it is first reached at 1.99 eV across c and 1.78 eV along c.", "Light of 589 nm lies above the direct gap, so the index there is the real part of a complex one, which we haven't tested and which can change fast with the wavelength. The mean index doesn't rise from 656 nm to 486, where it is 2.20 and 2.12, so it has no Abbe number.", "Sunlight (AM1.5G) offers 34.4 mA/cm² above the band gap of 1.36 eV, of which a film 500 nm thick on a mirror, with no reflection at its front, absorbs 18.9. With only the radiative loss of a perfect absorber with that gap, a film's efficiency would be 18.2%. That counts only direct absorption. With so indirect a gap a real film also absorbs with a phonon's help, as silicon does, and could be far more efficient. That is as uncertain as the absorption near the edge.", "The shift exceeds the gap that it corrects, so the strength of the absorption near the edge is uncertain."]}, "run_times": {"this_property": ["HSE06 single point with band energies (8 atoms, 147 k-points, bands at 2 k-points): 11 min on 16 vCPUs (AMD EPYC).", "r²SCAN single point with independent-particle optics, 2 runs (8 atoms, 288 k-points): 13 s (1 k-point for the optics, 12 empty bands) and 5.3 min (25 empty bands) on 4 vCPUs (Intel Xeon).", "Together these used 3.4 vCPU-hours."]}}